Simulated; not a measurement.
{"material": "amorphous SiO₂/largely crystalline HfO₂ with an oxide layer of 75% Ag and 25% C", "family": "dipole layers between amorphous silica and largely crystalline hafnia", "design": {"dopant": "C", "codopant": "Ag", "share": 75}, "added_cations_1e14_per_cm2": {"Ag": 5.44, "C": 1.81}, "method": "Learned potentials made this structure. NEP89 quenched the two films, and PET-MAD relaxed them, and then, with every mass set to 25 u, melted the middle of the stack at 5000 K, held it at 3200 K for 4.5 ps, cooled it to 1400 K in 9 ps and then to 100 K, and relaxed it. r²SCAN at 500 eV (PAW, Γ point, dipole correction) then relaxed it for up to 12 steps, towards 0.12 eV/Å. Atoms tagged 0 stayed where the potentials put them, and those tagged 2 moved as one body. The undoped stacks' and crystalline oxides' values were calculated beforehand in the DFT code, with the same PAW files. A threshold shift is the vacuum step of a blank, which is the same stack with a layer of HfO₂, less this stack's. In trials with C alone, no chain of bonds joined the silica to the hafnia in 12 of 16 cells. The shift of such a cell is that of two separate faces with the oxide between them, and not of a bonded gate stack. About half of the carbon was free CO₂.", "check_against_measurements": "This method missed its check: for six elements, differences between mean shifts were 0.32 V off, where 0.25 was allowed and predicting no change gives 0.44. That supports a large change's direction, and not its size. The other quantities are unchecked. No measured shift was compared for Ag. No measured shift was compared for C.", "limits": "There is no silicon channel, gate metal or fixed charge, and the layer was put at the interface by hand. The potentials have no explicit long-range electrostatics. PET-MAD's energies favour large dipoles more than r²SCAN's do, so it probably exaggerates differences between layers. The slab's free faces can set its gap. The melt's height is fixed by an assumed volume for each oxide, which the added thickness mostly repeats.", "note": "This is one small glass. Its step scatters from glass to glass by 0.6 to 1.2 V, depending on the layer, so only the mean of many is a prediction. A state's shares are as the DFT code divides it among the atoms, and another division would give other shares.", "zero_of_the_shifts": "The blank only adds HfO₂ to HfO₂, which should shift nothing, yet its vacuum step lies 0.26 ± 0.05 V from that of the stack with no layer, for an unknown cause. So the zero of these shifts is unsure by about that much, and those from the blank were mostly more negative than the measured ones.", "threshold_shift_of_all_cells_V": {"mean": -0.906, "standard_error": 0.093, "cells": 125, "mean_from_the_stack_with_no_layer": -0.631}, "r2SCAN": {"vacuum_step_hafnia_less_silica_eV": -0.069, "slab_gap_eV": 2.327, "highest_filled_state_shares": {"Si": 0.0, "O": 0.53, "Hf": 0.01, "Ag": 0.44, "C": 0.01}, "lowest_empty_state_shares": {"Si": 0.06, "O": 0.48, "Hf": 0.03, "Ag": 0.42, "C": 0.01}, "threshold_shift_V": -1.327, "largest_force_left_eV_per_angstrom": 0.074, "dopants": {"Ag": {"effective_coordination_number": 2.81, "oxygen_bond_angstrom": 2.231, "share_of_its_oxygens_on_Si": 0.25, "share_of_its_oxygens_on_Hf": 0.62}, "C": {"effective_coordination_number": 2.77, "oxygen_bond_angstrom": 1.275, "share_of_its_oxygens_on_Si": 0.17, "share_of_its_oxygens_on_Hf": 0.17}}, "Si_O_Si_bridges": 47, "oxygens_on_one_Si": 2, "O_O_bonds": 0}, "structure_from_the_learned_potentials": {"cell_angstrom": [10.5, 10.5, 29.0], "elements": "Si O O Si O O O O O O O O O O Si O O O O Si O Si O Si O O O Si O O Si O Si Si O O O O O Si O O Si Si Si Si Si O O O O O O Si Si O O O Si Si Si Si O O O O O O Si Si O O O O Hf O O Hf Hf O O Hf O O O O O Hf Hf O O Hf Hf O O Hf O O O O O Hf O O O Hf Hf Hf O O Hf O O O Hf O O O O O O O O Hf O Hf Hf Hf Hf O O O O O O O O Hf Hf Hf Hf O O O O Ag Ag O Ag Ag O Ag C O O Ag O O C", "tags": "100111110011010010000000101011011001100100010100000110010011110011111001221221222221111112221121211121212221121212221122112211212111221212221111111111111111111", "positions_angstrom": [[5.509, 5.331, 9.92], [6.033, 1.217, 6.329], [3.886, 8.082, 8.645], [3.222, 4.624, 11.924], [1.292, 1.273, 11.991], [0.016, 6.762, 11.786], [10.266, 0.412, 9.855], [6.76, 4.418, 10.44], [4.447, 2.524, 8.055], [1.002, 2.716, 5.292], [3.357, 3.054, 12.423], [7.599, 2.196, 11.333], [8.086, 0.843, 8.015], [1.322, 7.89, 9.694], [3.244, 1.565, 8.585], [6.092, 9.52, 7.861], [1.588, 4.74, 11.773], [9.304, 9.105, 8.064], [6.905, 5.936, 6.057], [1.547, 9.244, 5.896], [5.449, 5.414, 8.308], [9.769, 4.477, 8.525], [0.288, 3.91, 7.424], [2.596, 6.413, 6.019], [6.449, 0.08, 12.436], [10.462, 9.365, 5.617], [7.883, 10.196, 10.276], [6.982, 0.121, 7.031], [3.813, 5.744, 13.007], [4.08, 4.802, 10.549], [2.14, 1.703, 5.907], [9.255, 4.369, 11.664], [3.556, 7.399, 13.122], [4.805, 9.402, 8.832], [7.857, 9.764, 5.963], [8.911, 3.342, 9.314], [2.534, 7.631, 11.894], [8.753, 5.523, 7.834], [1.642, 5.239, 5.421], [2.866, 1.669, 11.709], [5.622, 3.816, 6.156], [9.032, 7.354, 6.0], [8.516, 5.862, 6.27], [7.754, 0.603, 11.613], [4.952, 2.414, 6.505], [0.08, 0.308, 11.462], [9.152, 8.893, 6.428], [4.192, 6.049, 5.999], [2.104, 0.169, 5.355], [2.278, 7.878, 5.314], [9.487, 4.816, 5.409], [2.919, 1.891, 10.117], [0.567, 9.303, 11.855], [5.515, 5.344, 6.672], [2.284, 7.912, 8.396], [5.146, 9.567, 10.404], [2.138, 6.531, 7.574], [2.01, 1.713, 7.543], [8.925, 10.364, 9.029], [1.099, 7.902, 11.269], [0.117, 5.191, 11.242], [8.112, 3.588, 10.705], [3.814, 0.082, 8.423], [1.738, 9.137, 7.499], [0.175, 5.223, 9.645], [9.226, 0.526, 12.337], [5.759, 6.741, 10.716], [3.803, 0.426, 12.245], [5.056, 9.848, 11.981], [0.465, 4.179, 5.834], [3.65, 2.209, 5.557], [4.765, 8.483, 12.819], [7.361, 10.054, 23.642], [2.113, 3.043, 23.659], [10.395, 6.704, 17.731], [2.113, 10.048, 23.647], [4.556, 6.54, 23.708], [5.059, 4.962, 16.122], [5.985, 3.044, 22.168], [9.8, 3.047, 23.705], [7.36, 3.051, 23.635], [0.74, 10.049, 22.175], [9.802, 6.55, 23.699], [4.63, 2.985, 16.25], [1.462, 9.997, 19.974], [6.827, 5.496, 15.245], [3.239, 3.257, 19.06], [2.104, 1.35, 19.53], [7.186, 4.786, 19.457], [2.113, 6.55, 23.658], [4.556, 3.038, 23.703], [0.742, 3.05, 22.184], [2.05, 4.83, 19.573], [6.675, 6.641, 20.035], [10.126, 4.798, 21.89], [3.477, 7.764, 16.545], [2.149, 8.296, 21.695], [1.187, 1.42, 17.651], [8.801, 10.338, 19.639], [7.623, 7.371, 9.613], [7.397, 8.298, 21.69], [2.301, 8.027, 19.588], [10.124, 8.3, 21.884], [0.852, 6.549, 20.041], [2.152, 4.801, 21.702], [8.655, 8.299, 23.272], [3.405, 1.291, 23.28], [7.629, 1.358, 19.613], [5.342, 6.972, 16.652], [7.399, 4.806, 21.686], [7.815, 8.569, 19.664], [4.556, 10.041, 23.706], [8.274, 5.684, 17.923], [9.802, 10.049, 23.698], [8.652, 1.298, 23.269], [7.396, 1.299, 21.684], [3.35, 6.288, 19.578], [0.844, 4.945, 17.906], [10.124, 1.302, 21.885], [4.869, 1.292, 21.884], [1.654, 1.803, 15.497], [4.545, 9.533, 16.185], [4.874, 4.795, 21.893], [3.405, 8.29, 23.281], [8.458, 3.157, 19.313], [7.431, 6.931, 16.667], [8.652, 4.798, 23.272], [5.315, 9.91, 18.03], [5.986, 10.044, 22.173], [0.971, 2.973, 20.12], [6.031, 3.009, 20.029], [3.892, 8.598, 18.501], [2.149, 1.303, 21.696], [4.873, 8.292, 21.89], [6.442, 1.218, 17.942], [7.362, 6.55, 23.651], [9.437, 7.838, 18.924], [0.743, 6.549, 22.181], [5.991, 6.545, 22.178], [3.408, 4.792, 23.286], [4.937, 2.636, 18.251], [1.643, 7.696, 17.598], [6.994, 8.642, 17.77], [7.479, 7.679, 11.826], [9.356, 7.225, 16.018], [9.74, 7.14, 13.924], [4.194, 1.005, 15.373], [5.779, 4.558, 17.96], [6.976, 6.56, 13.485], [10.095, 3.018, 17.954], [1.416, 10.218, 16.237], [1.922, 3.897, 16.101], [7.056, 7.295, 10.678], [3.903, 0.853, 18.65], [2.918, 7.833, 14.518], [1.941, 10.008, 14.082], [3.242, 5.702, 16.136], [6.192, 10.025, 20.013], [1.421, 0.956, 16.436]]}, "structure_after_r2SCAN": {"cell_angstrom": [10.5, 10.5, 29.0], "elements": "Si O O Si O O O O O O O O O O Si O O O O Si O Si O Si O O O Si O O Si O Si Si O O O O O Si O O Si Si Si Si Si O O O O O O Si Si O O O Si Si Si Si O O O O O O Si Si O O O O Hf O O Hf Hf O O Hf O O O O O Hf Hf O O Hf Hf O O Hf O O O O O Hf O O O Hf Hf Hf O O Hf O O O Hf O O O O O O O O Hf O Hf Hf Hf Hf O O O O O O O O Hf Hf Hf Hf O O O O Ag Ag O Ag Ag O Ag C O O Ag O O C", "tags": "100111110011010010000000101011011001100100010100000110010011110011111001221221222221111112221121211121212221121212221122112211212111221212221111111111111111111", "positions_angstrom": [[5.521, 5.288, 9.916], [6.033, 1.217, 6.329], [3.886, 8.082, 8.645], [3.237, 4.562, 11.875], [1.284, 1.256, 11.972], [0.052, 6.722, 11.781], [10.254, 0.402, 9.861], [6.773, 4.373, 10.422], [4.447, 2.524, 8.055], [1.002, 2.716, 5.292], [3.378, 3.006, 12.399], [7.633, 2.154, 11.322], [8.086, 0.843, 8.015], [1.287, 7.88, 9.656], [3.244, 1.565, 8.585], [6.092, 9.52, 7.861], [1.604, 4.675, 11.731], [9.304, 9.105, 8.064], [6.905, 5.936, 6.057], [1.547, 9.244, 5.896], [5.449, 5.414, 8.308], [9.769, 4.477, 8.525], [0.288, 3.91, 7.424], [2.596, 6.413, 6.019], [6.449, 0.038, 12.428], [10.462, 9.365, 5.617], [7.875, 10.168, 10.268], [6.982, 0.121, 7.031], [3.859, 5.686, 12.912], [4.088, 4.733, 10.494], [2.14, 1.703, 5.907], [9.276, 4.33, 11.648], [3.559, 7.326, 13.042], [4.805, 9.402, 8.832], [7.857, 9.764, 5.963], [8.919, 3.328, 9.294], [2.585, 7.571, 11.772], [8.753, 5.523, 7.834], [1.642, 5.239, 5.421], [2.859, 1.626, 11.699], [5.622, 3.816, 6.156], [9.032, 7.354, 6.0], [8.516, 5.862, 6.27], [7.76, 0.558, 11.619], [4.952, 2.414, 6.505], [0.084, 0.272, 11.467], [9.152, 8.893, 6.428], [4.192, 6.049, 5.999], [2.104, 0.169, 5.355], [2.278, 7.878, 5.314], [9.487, 4.816, 5.409], [2.897, 1.882, 10.107], [0.601, 9.269, 11.816], [5.515, 5.344, 6.672], [2.284, 7.912, 8.396], [5.165, 9.538, 10.393], [2.138, 6.531, 7.574], [2.01, 1.713, 7.543], [8.92, 10.357, 9.035], [1.118, 7.865, 11.238], [0.135, 5.157, 11.232], [8.13, 3.55, 10.696], [3.814, 0.082, 8.423], [1.738, 9.137, 7.499], [0.176, 5.217, 9.636], [9.227, 0.453, 12.342], [5.779, 6.696, 10.704], [3.797, 0.379, 12.19], [5.054, 9.809, 11.972], [0.465, 4.179, 5.834], [3.65, 2.209, 5.557], [4.757, 8.441, 12.8], [7.265, 9.711, 23.485], [2.017, 2.7, 23.502], [10.292, 6.326, 17.646], [2.017, 9.705, 23.49], [4.46, 6.197, 23.551], [4.947, 4.648, 15.945], [5.889, 2.7, 22.011], [9.704, 2.704, 23.548], [7.264, 2.708, 23.478], [0.644, 9.706, 22.018], [9.706, 6.207, 23.542], [4.484, 2.68, 16.087], [1.363, 9.667, 19.812], [6.721, 5.186, 15.093], [3.141, 2.927, 18.893], [1.999, 1.021, 19.378], [7.071, 4.435, 19.318], [2.017, 6.207, 23.501], [4.46, 2.695, 23.546], [0.646, 2.707, 22.027], [1.947, 4.47, 19.416], [6.568, 6.294, 19.857], [10.029, 4.455, 21.733], [3.365, 7.416, 16.439], [2.053, 7.953, 21.538], [1.058, 1.171, 17.512], [8.683, 10.003, 19.472], [7.639, 7.372, 9.617], [7.301, 7.955, 21.533], [2.175, 7.694, 19.429], [10.028, 7.956, 21.727], [0.73, 6.199, 19.856], [2.056, 4.458, 21.545], [8.559, 7.956, 23.115], [3.309, 0.948, 23.124], [7.518, 1.02, 19.458], [5.228, 6.616, 16.546], [7.303, 4.463, 21.529], [7.701, 8.243, 19.518], [4.46, 9.698, 23.549], [8.219, 5.274, 17.801], [9.706, 9.706, 23.541], [8.556, 0.955, 23.112], [7.3, 0.956, 21.527], [3.224, 5.954, 19.369], [0.776, 4.578, 17.733], [10.028, 0.958, 21.728], [4.773, 0.948, 21.727], [1.542, 1.414, 15.343], [4.446, 9.185, 16.047], [4.778, 4.452, 21.736], [3.309, 7.947, 23.124], [8.361, 2.812, 19.228], [7.32, 6.557, 16.607], [8.556, 4.455, 23.116], [5.206, 9.586, 17.895], [5.89, 9.701, 22.016], [0.865, 2.634, 19.958], [5.908, 2.671, 19.864], [3.769, 8.28, 18.355], [2.053, 0.96, 21.539], [4.776, 7.949, 21.733], [6.333, 0.887, 17.772], [7.266, 6.206, 23.494], [9.296, 7.464, 18.806], [0.647, 6.206, 22.024], [5.895, 6.202, 22.021], [3.312, 4.448, 23.129], [4.834, 2.313, 18.086], [1.515, 7.358, 17.438], [6.873, 8.298, 17.629], [7.507, 7.591, 11.841], [9.218, 6.887, 15.936], [9.781, 6.996, 13.918], [4.143, 0.671, 15.336], [5.701, 4.219, 17.775], [6.998, 6.352, 13.424], [9.89, 2.732, 17.728], [1.187, 9.884, 16.19], [1.826, 3.54, 15.898], [7.08, 7.253, 10.686], [3.792, 0.529, 18.496], [2.817, 7.657, 14.408], [1.937, 9.809, 14.052], [3.127, 5.398, 15.893], [6.078, 9.698, 19.857], [1.259, 0.622, 16.333]]}, "run_times": ["melt and quench of 2 cells with the learned potential PET-MAD, 64 runs (159 atoms): 2,135 to 7,452 s each on 4 vCPUs (AMD EPYC, Intel Xeon).", "r²SCAN relaxation, 126 runs (159 atoms): 114 to 886 s each on 16 vCPUs (AMD EPYC, Intel Xeon).", "HSE06 single point, 4 runs (159 atoms): 567 to 666 s each on 16 vCPUs (AMD EPYC, Intel Xeon)."]}